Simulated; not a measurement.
{"formula": "SrCa2LaSe4", "space_group": "P2/m", "property": "orbital make-up of the electronic states", "method": {"name": "r²SCAN+rVV10, with Löwdin's projections of the states", "program": "our DFT code", "known_error": "In our tests on 61 crystals, our DFT code and VASP agreed within 0.05 eV on a centre and 1 point on a share nine times in ten, but another choice of orbitals often changes a share by 10 to 60% of itself, and typically moves a centre by 0.1 eV, or by 0.3 for an early metal's d and 0.7 for a metal's p."}, "notes": ["Our DFT code projects the states on free atoms' orbitals, made orthogonal by Löwdin's method, and our own script averages over energy, so counts and shares are approximate.", "A shell's centre is the mean energy of the middle 80% of its filled states, over all its element's atoms, and its marks are the means around their 10% and 90% points. Its count includes its share of the bonds, so a formally empty shell has one too.", "Energies are from the Fermi level, and states are counted down to −12 eV, or −17 for La 5d and Se 4p. A shell may have gaps between its marks, so its centre is a mean and needn't be a level. Weight in a distant band can pull a mark far out, and the centre too.", "Densities of states are of both spins, and are converged to about 5%, except beside narrow peaks and in dips. Those at the Fermi level are averaged over about 0.1 eV, so beside a steep edge they take in its tail.", "The rest of the states lies in shells that aren't named, such as most elements' outer s, or in no orbital, as between the atoms. Most metals' empty p shells aren't projected on, so their neighbours' counts and shares take in part of that weight.", "The empty d shells of Sr and Ca are projected on for the shares, and not for the counts.", "The d shells of Sr, Ca and La are wide enough to take in part of the neighbours' states, so their weight in the filled states and at the Fermi level can be too high.", "The f shell of La is empty in the free atom, so its count is mixed in from other states, and its weight in the filled states and at the Fermi level depends much on the projection.", "These states are calculated without spin–orbit coupling, which would split Se 4p."], "structure": {"cell": {"a": 7.382, "b": 4.245, "c": 7.399, "beta": 109.37}, "sites": [["Sr", "1a", 0, 0, 0], ["Ca", "1e", 0.5, 0.5, 0], ["Ca", "1g", 0.5, 0, 0.5], ["La", "1f", 0, 0.5, 0.5], ["Se", "2m", 0.2612, 0, 0.7523], ["Se", "2n", 0.2616, 0.5, 0.257]], "relaxed_in": "r²SCAN+rVV10", "starting_structure": "a calculated one from the Alexandria database"}, "values": {"filled_shells": {"La 5d": {"electrons_per_atom": 2.1, "centre_eV": null, "lower_mark_eV": null, "upper_mark_eV": -0.2}, "La 4f": {"electrons_per_atom": 0.2, "centre_eV": -3.33, "lower_mark_eV": -4.7, "upper_mark_eV": -0.2}, "Se 4p": {"electrons_per_atom": 5.1, "centre_eV": -4.23, "lower_mark_eV": -5.3, "upper_mark_eV": -3.5}}, "states_at_the_fermi_level_per_eV_per_atom": 0.27, "mean_states_per_eV_per_atom_in_ranges_from_the_fermi_level": {"−1.5 to 0 eV": 0.083, "−0.3 to 0 eV": 0.23, "0 to 0.3 eV": 0.35, "0 to 1.5 eV": 1.41}, "shares_at_the_fermi_level_percent": {"La 5d": 47, "Ca 3d": 22, "Sr 4d": 13, "Se 4p": 7, "La 4f": 6, "the rest": 5}, "states_at_the_fermi_level_per_eV_per_atom_of_its_element": {"Sr 4d": 0.28, "Ca 3d": 0.24, "La 5d": 1.01, "La 4f": 0.13, "Se 4p": 0.037}}, "ground_state": {"method": "r²SCAN+rVV10", "program": "our DFT code", "energy_above_hull_meV_per_atom": 46, "magnetic_order": "none"}, "notes_on_the_results": {"notes": ["Part of La 5d lies far down, among the s bands, which pull its lower mark down to −10.8 eV, and can pull its centre too, which comes out at −3.86 eV, so neither is given as a value.", "Within 1.5 eV of the Fermi level the density of states, per eV and atom and averaged over about 0.1 eV, is highest (4.64) at +1.25 eV. It stays above half of that from +1.07 to +1.43 eV. Unaveraged, it is under 0.002, as in a gap or a very light band, from about −2.89 to −0.84 eV."]}, "run_times": {"this_property": ["Our DFT code, r²SCAN+rVV10 single point with density of states, 2 runs (8 atoms, 225 k-points, 1,600-point k-mesh for the density of states): 40 to 45 s each on 16 vCPUs (AMD EPYC).", "Of these, the runs added for the analysis of the shells (methods run: r²SCAN+rVV10) used 11 vCPU-minutes.", "Of these, the runs added for the analysis of the Fermi level (methods run: r²SCAN+rVV10) used 12 vCPU-minutes.", "A calculation may also rest on runs that weren't added for it."]}}